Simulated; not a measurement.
{"formula": "Cs2CaCoCl6", "space_group": "Fm-3m", "property": "refractive index and optical absorption", "method": {"name": "r²SCAN+U+rVV10 by independent particles, moved to HSE06's gap, without excitons, local fields, phonons or spin–orbit coupling", "program": "dft", "known_error": "We have no test on magnets, and in our tests on 54 other crystals with direct gaps over 1.2 eV, it missed the refractive index measured below the gap by 3% on average."}, "notes": ["In a magnet one shift for all transitions is crude, and those within an ion's own shell, which colour many such crystals, are missing. Its magnetic order, with its orbitals, has less symmetry than the given structure, and so adds to any difference between polarisations. Domains, or warmth, would average that part out.", "The onsets share the error of HSE06's gap. In our tests on 44 magnetic insulators of 3d metals, HSE06 missed the measured gap, mostly an edge of absorption, by 0.7 eV on average, and was usually too wide.", "The remaining notes are on the crystal's structure and ground state.", "In our tests on five chlorides and bromides, the gap in r²SCAN with a U was up to 1.5 eV too narrow.", "r²SCAN+U+rVV10 can choose the wrong magnetic order, or give one to a crystal that really has none."], "caution": "Some of these results are doubtful; see the notes after them.", "values": {"refractive_index_at_long_wavelengths": 1.73, "electronic_permittivity": 3.0, "refractive_index_at_589_nm": 1.76, "abbe_number": 44, "onset_of_direct_absorption_at_1_per_μm_eV": 4.73, "onset_above_band_gap_eV": 0.24, "onset_of_direct_absorption_at_10_per_μm_eV": 5.38, "direct_absorption_at_589_nm_per_μm": 0, "efficiency_of_an_ideal_solar_cell_0.5_μm_thick_by_direct_absorption_percent": 0.0}, "structure": {"cell": {"a": 10.315}, "sites": [["Cs", "8c", 0.25, 0.25, 0.25], ["Ca", "4a", 0, 0, 0], ["Co", "4b", 0.5, 0.5, 0.5], ["Cl", "24e", 0.2614, 0, 0]], "relaxed_in": "r²SCAN+U+rVV10 (U = 2.3 eV on Co)", "starting_structure": "a calculated one from the Alexandria database"}, "ground_state": {"method": "r²SCAN+U+rVV10", "program": "dft", "energy_above_hull_meV_per_atom": 9, "magnetic_order": "antiferromagnetic"}, "notes_on_the_results": {"notes": ["Every transition is moved up by 1.09 eV, which makes the least direct gap 4.58 eV, as in HSE06. The band gap in HSE06 is 4.49 eV, and without phonons nothing is absorbed between the two.", "The transition across r²SCAN+U+rVV10's least direct gap is forbidden or nearly so: its Kane energy 2|p|²/m is under 0.01 eV. The first transition at that point whose mean Kane energy is 1 eV or more lies 1.03 eV higher.", "Some polarisation reaches 1 per μm at 4.70 eV, and at 4.88 eV all of them do, a spread of 0.19 eV.", "Up to 12 eV, the mean ε₂, smoothed by 0.1 eV, has peaks of 0.66 at 5.8 eV, 2.0 at 7.5 eV, 3.5 at 8.4 eV and 5.5 at 9.8 eV.", "The order of its spins splits polarisations that the given structure makes alike, so the spread of the onsets is unsure, and the birefringence may owe something to that order.", "The remaining notes are on the crystal's structure and ground state.", "The spins lie 7.3 Å or more apart and hardly couple, so they would be paramagnetic at all but the lowest temperatures."]}, "run_times": {"this_property": ["HSE06 single point with band energies (20 atoms, 15 k-points, bands at 5 k-points, spin-polarised): 31 s on 16 vCPUs (AMD EPYC).", "r²SCAN+U+rVV10 single point with independent-particle optics (20 atoms, 108 k-points, 205 bands, k·p interpolation between the k-points, spin-polarised): 64 s on 16 vCPUs (AMD EPYC).", "r²SCAN+U+rVV10 single point with independent-particle optics (20 atoms, 108 k-points, 1 k-point for the optics, 62 empty bands, spin-polarised): 32 s on 16 vCPUs (AMD EPYC).", "Together these used 34 vCPU-minutes."]}}